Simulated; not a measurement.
{"formula": "PbSnO4", "space_group": "Cmmm", "property": "refractive index and optical absorption", "method": {"name": "r²SCAN by independent particles, moved to HSE06's gap, without excitons, local fields, phonons or spin–orbit coupling", "program": "dft", "known_error": "In our tests on 54 crystals with direct gaps over 1.2 eV, it missed the refractive index measured below the gap by 3% on average, while Abbe numbers were about a quarter too high, and absorption near the edge was often only half the measured."}, "notes": ["The onsets share the error of HSE06's gap. In our tests on 31 oxides and halides of Zn, Cd, Ga, In, Ge, Sn or Sb, HSE06's gap was nearly always narrower than the measured one, by 0.55 eV on average.", "The remaining notes are on the crystal's structure and ground state.", "The gap of an oxide of Zn, Cd, In or tetravalent Sn in r²SCAN is often half the real one."], "caution": "Some of these results are doubtful; see the notes after them.", "structure": {"cell": {"a": 6.885, "b": 6.914, "c": 3.291}, "sites": [["Pb", "2a", 0, 0, 0], ["Sn", "2c", 0.5, 0, 0.5], ["O", "4h", 0.2017, 0, 0.5], ["O", "4i", 0, 0.3143, 0]], "relaxed_in": "r²SCAN", "starting_structure": "a calculated one, made by putting other elements into a structure from the Materials Project or the Crystallography Open Database and relaxing it with the learned potential PET-OMat"}, "values": {"refractive_index_at_long_wavelengths": 2.2, "electronic_permittivity": 4.83, "refractive_index_at_589_nm": 2.44, "refractive_index_at_589_nm_by_polarisation": {"along a": 2.43, "along b": 2.53, "along c": 2.36}, "birefringence_at_long_wavelengths": 0.075, "birefringence_at_589_nm": 0.167, "abbe_number": null, "onset_of_direct_absorption_at_1_per_μm_eV": 1.96, "onset_above_band_gap_eV": 0.75, "onset_of_direct_absorption_at_10_per_μm_eV": 3.13, "direct_absorption_at_589_nm_per_μm": 3.7, "efficiency_of_an_ideal_solar_cell_0.5_μm_thick_by_direct_absorption_percent": 13.4}, "ground_state": {"method": "r²SCAN", "program": "dft", "energy_above_hull_meV_per_atom": 17, "magnetic_order": "none"}, "notes_on_the_results": {"notes": ["Every transition is moved up by 1.00 eV, which makes the least direct gap 1.24 eV, as in HSE06. The band gap in HSE06 is 1.21 eV, and without phonons nothing is absorbed between the two.", "The transition across r²SCAN's least direct gap, at Γ, is forbidden or nearly so: its Kane energy 2|p|²/m is under 0.01 eV. The first transition at that point whose mean Kane energy is 1 eV or more lies 0.73 eV higher.", "Direct absorption that is under 1 per μm, but can still matter in a thick piece, begins at the least direct gap of 1.24 eV.", "Some polarisation reaches 1 per μm at 1.94 eV, and at 2.42 eV all of them do, a spread of 0.48 eV. By axis, it is first reached at 1.96 eV along a, 1.94 eV along b and 2.42 eV along c.", "Up to 8 eV, the mean ε₂, smoothed by 0.1 eV, has a peak of 3.9 at 5.5 eV.", "Light of 589 nm lies above the direct gap, so the index there is the real part of a complex one, which we haven't tested and which can change fast with the wavelength. The mean index doesn't rise from 656 nm to 486, where it is 2.40 and 2.36, so it has no Abbe number.", "Sunlight (AM1.5G) offers 39.7 mA/cm² above the band gap of 1.21 eV, of which a film 500 nm thick on a mirror, with no reflection at its front, absorbs 16.4. With only the radiative loss of a perfect absorber with that gap, a film's efficiency would be 13.4%. That is as uncertain as the absorption near the edge.", "The shift exceeds the gap that it corrects, so the strength of the absorption near the edge is uncertain. If p, d or f levels of Pb form a band edge, spin–orbit coupling mixes them, which can brighten a weak or forbidden transition, though not one that parity forbids, and can shrink the spread between polarisations."]}, "run_times": {"this_property": ["HSE06 single point with band energies (6 atoms, 216 k-points, bands at 2 k-points): 14 s on 16 vCPUs (AMD EPYC).", "r²SCAN single point with independent-particle optics (6 atoms, 400 k-points, 200-point k-mesh for the optics, 44 bands, k·p interpolation between the k-points): 39 s on 4 vCPUs (Intel Xeon).", "r²SCAN single point with independent-particle optics (6 atoms, 400 k-points, 1 k-point for the optics, 8 empty bands): 13 s on 4 vCPUs (Intel Xeon).", "Together these used 7.2 vCPU-minutes."]}}